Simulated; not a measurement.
{"formula": "La8PtIn2", "space_group": "C2/m", "property": "optical response and colour of a metal", "method": {"name": "r²SCAN", "program": "dft", "known_error": "In our tests on 21 metals, its reflectance near 633 nm missed the measured one by 4 percentage points in the median, but by 19 to 28 in copper, TiN and AuAl₂, and in an earlier test by 38 in VN."}, "notes": ["The spectrum is that of independent particles, without local fields or spin–orbit coupling. The free electrons' damping isn't calculated, but taken as 0.1 eV. The transitions between bands are smeared by 0.1 eV, and their lifetimes, which would smooth peaks and dips, are left out.", "A reflectance is a flat surface's at normal incidence, and the colour is that of its mirror reflection in daylight. They and ε are means over polarisations. The film is free-standing and has that mean ε, and the sunlight is AM1.5G. The sphere is far smaller than the wavelength, and a value for a range is a mean over photon energy.", "r²SCAN misplaces the f levels of La, so the transitions from or to them are unreliable.", "The lowest plasmon is taken as the first energy at which ε₁ rises through zero with an ε₂ under 2, or under 5 if that zero is sharp. The strongest peak of energy loss can lie far higher. Over 8 eV ε₁ often grazes zero, so the plasmon can be many eV wide, and another zero could have counted. Its energy hasn't been tested against measurement."], "structure": {"cell": {"a": 18.999, "b": 5.598, "c": 6.985, "beta": 108.51}, "sites": [["La", "4i", 0.0932, 0, 0.4156], ["La", "4i", 0.1518, 0, 0.9357], ["La", "4i", 0.2876, 0, 0.7582], ["La", "4i", 0.4938, 0, 0.2196], ["Pt", "2a", 0, 0, 0], ["In", "4i", 0.3242, 0, 0.3102]], "relaxed_in": "r²SCAN", "starting_structure": "a calculated one from the Alexandria database"}, "values": {"unscreened_plasma_energy_of_free_electrons_eV": 2.19, "least_unscreened_plasma_energy_over_polarisations_eV": 1.75, "polarisation_of_plasmon_and_onset": "in the direction in which the crystal conducts best", "lowest_plasmon_eV": 11.17, "interband_onset_eV": null, "reflectance_percent": {"450 nm": 63, "550 nm": 62, "633 nm": 63, "650 nm": 63}, "permittivity_at_633_nm": {"ε1": -6.8, "ε2": 25}, "interband_ε2": {"0.5 eV": 74, "0.75 eV": 56, "1 eV": 42, "1.25 eV": 35, "1.5 eV": 34, "2 eV": 24, "3 eV": 10, "5 eV": 5.5}, "plasmonic_quality_−ε1/ε2_at_633_nm": 0.28, "colour_CIELAB": {"L*": 83, "a*": 1, "b*": -1, "C*": 1}, "sunlight_absorbed_by_an_opaque_piece_percent": 37, "daylight_through_a_10_nm_film_percent": 20, "width_of_hyperbolic_range_eV": 0.0, "absorption_of_a_small_sphere_in_water_um2_per_um3": {"400 to 700 nm": 15, "700 to 1350 nm": 4.1}, "mean_interband_ε2_from_800_to_2500_nm": 46}, "ground_state": {"method": "r²SCAN", "program": "dft", "energy_above_hull_meV_per_atom": 34, "magnetic_order": "none"}, "notes_on_the_results": {"notes": ["The free electrons' plasma energy is 2.19 eV (2.4 at 53° from c, 2.3 at 35° from a and 1.8 along b). The plasmon is given for light polarised in the direction in which the crystal conducts best. That polarisation's ε₁ first rises through zero at 1.26 eV, but with an ε₂ of 35 that is too damped to count as a plasmon. The lowest zero that is sharp, or has little loss, is the plasmon at 11.17 eV.", "For light polarised in the direction in which the crystal conducts best, the ε₂ of the transitions between bands is already over 1 at 0.3 eV, the lowest energy that is looked at, so no onset is given. A clear window, in which it stays under 1 just above the plasmon, is looked for only where the plasmon lies under 5 eV.", "At 633 nm, depending on the polarisation, the reflectance runs from 61 to 64%, a contrast of 3 points.", "The absorption of a small sphere of it in water has no strong, clear peak between 0.5 and 5 eV, but rises to 95 μm² per μm³ by 5 eV. The sphere's plasmon needs ε₁ near −3.5 and a small ε₂.", "From 0.3 eV, the lowest energy that is looked at, to 1.62 eV, ε₁ is negative for one polarisation and positive for another. But to count as hyperbolic it has to be larger in size than ε₂ in both, and no such range is 0.05 eV wide. Within that stretch it comes nearest at 0.92 eV, where ε is −9.4 + 47i at 11° from c and 9.7 + 44i along b."]}, "run_times": {"this_property": ["r²SCAN single point with independent-particle optics (11 atoms, 200 k-points, 100-point k-mesh for the optics, 263 bands, k·p interpolation between the k-points): 90 s on 16 vCPUs (AMD EPYC)."]}}